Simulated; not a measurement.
{"step": "Al(acac)(CH3)2* → Al(acac)(CH3)* + CH3*", "abbreviations": {"acac": "acetylacetonate, C5H7O2"}, "face": "Mo(111)", "about": "Part of a network of reactions for the thermal atomic layer deposition of Mo on itself. The slab was cut from the crystal at rev-vdW-DF2's lattice (a = 3.149 Å), and is 9.7 Å thick, with its lowest 50% of atoms held. In rev-vdW-DF2 its surface energy is 8% above that of the lowest face that was tried, (110). In rev-vdW-DF2's tests of this slab with Cl, CO and an adatom, a finer k-mesh than the energies' moved an energy of adsorption by up to 0.03 eV (1.5%), a wider cell (where the site was the same) by 0.010 eV (0.6%), and more held layers by 0.06 eV (3.7%), where the percentages are of those energies' mean size.", "method": "Plane-wave PAW DFT in our DFT code. rev-vdW-DF2 made the structures and vibrations, from starts that learned potentials proposed, and r²SCAN+rVV10, optB88-vdW and RPBE are single points on those structures. optB88-vdW is close kin to rev-vdW-DF2, so their agreement shows little, and RPBE has no dispersion, so it binds large fragments too weakly. A star marks what is adsorbed. Each fragment is alone in its cell on a clean face, where a film that grows is crowded and rough. Energies are electronic, with no zero-point energy unless they say so. The slab is Mo108, with its lowest 54 atoms held, in a cell of 1.55 nm² by 27.5 Å, with a dipole correction. Its k-mesh is 2×2 shifted for structures and 2×2 shifted for energies, which are extrapolated from a Gaussian smearing of 0.2 eV. Each energy had a search for lower electronic states. rev-vdW-DF2's also tested for a magnet, and the other methods have spin only where it found one. Wavenumbers are with the slab held still, so by the reduced mass the stretch of a bond to one of its atoms is too low, by up to about half where that atom is much the lighter. Reactants and products are each at their lowest found, and apart, from runs that aren't among those timed here. Free molecules and solids were relaxed in rev-vdW-DF2 too, in cells and meshes of their own, and each method has one cutoff for them and the slab. Atoms count as bonded within 1.22 times the sum of their covalent radii plus 0.1 Å, and hollows of different stacking aren't told apart.", "search": "The learned potential PET-MAD began 18 scans and 40 guesses with the bonds half made, and refined the lowest, which it also tried at 24 other places. Another learned potential climbed from 32 copies of the lowest tops. A second search began from a low pose of Al(acac)(CH3)2* that DFT had relaxed. DFT tried 3 of the lowest paths, and a lower one may exist. Moves between sites and conformers are taken to be faster than the step. One calculator jumped between all these structures, which is the likely cause of any warning on its trajectory's energy.", "known_errors": ["Against 15 barriers of small molecules on Ru, Rh, Ir and NiAl, derived from measurements (three are those of functionals that match molecular beams, one of them RPBE), the mean absolute error was 0.41 eV (46% of the mean size) in rev-vdW-DF2, 0.50 (55%) in r²SCAN+rVV10, 0.35 (39%) in optB88-vdW and 0.16 (18%) in RPBE. On average rev-vdW-DF2 put the 7 from the gas 0.56 eV (77%) too low, the 5 splittings on the surface 0.29 eV (31%) too low and the 3 recombinations 0.28 eV (22%) too high. In rev-vdW-DF2, 29 differences between them of over 0.2 eV (0.87 on average) were 58% off, and 86% had the right sign. So rev-vdW-DF2 missed our pass mark (0.2 eV and 25%, with differences under 50% off and 85% right in sign). RPBE met it. Trends between faces are barely tested. No measured case had a halogen, a precursor or a large ligand, or was on Mo or a silicide.", "In all 26 whole reactions that were checked against tabulated enthalpies (of metal halides, carbonyls and RuO₄), all four methods put the way from the gaseous precursor to the film too far uphill, by a mean 1.6 to 1.9 eV a molecule (47% to 57% of the mean size). Their spread doesn't show this error, and how it's shared among the steps is unknown.", "A random 162 steps were searched again on PET-MAD alone, about three times as hard and from another seed. In rev-vdW-DF2 its top was over 0.1 eV lower (about 14% of a typical barrier) in 24, and that much higher in 11. Only 10 of the lower ones were converged saddles that lead to the products, and those were at most 0.5 eV lower.", "As a test of the program alone, VASP made r²SCAN+rVV10 single points on the same structures for 1099 steps of smaller fragments without spin. Its barriers differed from our DFT code's by a mean 0.004 eV (0.6% of their mean size), and by at most 0.03."], "outcome": "The top is a saddle that was converged on DFT's forces, with a negative curvature along its mode. DFT relaxations from its two sides gave the structures before and after it. Those could stop at 0.05 eV/Å, so either may be a shelf and no true minimum.", "top_above_the_reactants_eV": {"rev-vdW-DF2": 0.67, "r²SCAN+rVV10": 0.79, "optB88-vdW": 0.63, "RPBE": 0.57, "range": "0.22 eV, 33% of their mean size (0.16 eV without RPBE)"}, "top_above_the_free_molecule_eV": {"rev-vdW-DF2": -2.76, "r²SCAN+rVV10": -3.21, "optB88-vdW": -2.6, "RPBE": -0.58, "range": "2.63 eV, 115% of their mean size (0.61 eV without RPBE)", "signs": "agree"}, "reaction_energy_eV": {"rev-vdW-DF2": -0.34, "r²SCAN+rVV10": -0.38, "optB88-vdW": -0.32, "RPBE": -0.29, "range": "0.09 eV, 27% of their mean size (0.06 eV without RPBE)", "signs": "agree"}, "rates": {"about": "By transition-state theory, at kT/h over the highest in free energy of the top and the two sides, with no tunnelling, diffusion or count of equivalent paths. Where two fragments meet, a constant is per site, and is to be multiplied by both coverages. The adsorbate's atoms vibrate harmonically on a rigid slab, with imaginary modes and those under 50 cm⁻¹ raised to that, which understates the entropy of what is loosely bound.", "°C": [200, 300, 400], "forward": {"rev-vdW-DF2_zero_point_change_to_the_top_eV": -0.06, "rev-vdW-DF2_prefactor_over_the_top_at_300_°C_per_s": "3.4e+13", "log10_rate_constant_per_s": {"rev-vdW-DF2": [6.9, 8.1, 9.0], "r²SCAN+rVV10": [5.6, 7.1, 8.1], "optB88-vdW": [7.3, 8.5, 9.3], "RPBE": [8.0, 9.0, 9.7], "range": [2.4, 1.9, 1.6], "range_without_RPBE": [1.7, 1.4, 1.2]}}, "backward": {"rev-vdW-DF2_zero_point_change_to_the_top_eV": -0.06, "rev-vdW-DF2_prefactor_over_the_top_at_300_°C_per_s": "6.0e+13", "log10_rate_constant_per_s": {"rev-vdW-DF2": [3.6, 5.4, 6.7], "r²SCAN+rVV10": [1.9, 4.1, 5.6], "optB88-vdW": [4.2, 6.0, 7.2], "RPBE": [5.2, 6.8, 7.9], "range": [3.3, 2.7, 2.3], "range_without_RPBE": [2.3, 1.9, 1.6]}}, "from_the_gas": {"about": "Of an ideal gas that is trapped at every collision, and then either leaves or takes this step, on 15 sites a nm².", "collisions_per_site_and_s_at_10_Pa": [6500.0, 5900.0, 5400.0], "log10_chance_per_collision": {"rev-vdW-DF2": [0.0, 0.0, 0.0], "r²SCAN+rVV10": [0.0, 0.0, 0.0], "optB88-vdW": [0.0, 0.0, 0.0], "RPBE": [-0.2, -1.0, -1.8], "range": [0.2, 1.0, 1.8], "range_without_RPBE": [0.0, 0.0, 0.0]}}}, "in_rev-vdW-DF2": {"apart": {"Al(acac)(CH3)2*": "Al to 7 Mo; C to 1 Mo (×4); O to 1 Mo (×2); C to 2 Mo", "Al(acac)(CH3)*": "Al to 6 Mo; C to 1 Mo (×2); C to 2 Mo (×2); O to 1 Mo (×2)", "CH3*": "C to 3 Mo"}, "along_the_path": {"before": {"eV_against_the_top_on_the_structures_mesh": -0.65, "parting_Al1–C6_Å": 2.16, "bonded": "Al to 7 Mo; C to 1 Mo (×4); O to 1 Mo (×2); C to 2 Mo"}, "top": {"eV_against_the_top_on_the_structures_mesh": 0.0, "parting_Al1–C6_Å": 3.56, "bonded": "Al to 7 Mo; C to 1 Mo (×4); O to 1 Mo (×2); C to 2 Mo"}, "after": {"eV_against_the_top_on_the_structures_mesh": -0.66, "parting_Al1–C6_Å": 4.59, "bonded": "Al to 7 Mo; C to 1 Mo (×3); C to 3 Mo; H to 1 Mo; O to 1 Mo (×2); C to 2 Mo"}}, "at_the_top": {"bonds_to_the_slab_Å": {"Al1–Mo(s)": [2.67, 2.71, 2.74, 2.8, 3.08, 3.1, 3.14], "C2–Mo(s)": [2.35], "C6–Mo(s)": [2.19], "C14–Mo(s)": [2.24], "O15–Mo(s)": [2.17], "C16–Mo(s)": [2.34], "C18–Mo(s)": [2.45, 2.52], "O23–Mo(s)": [1.95]}, "own_bonds_Å": {"Al1–C2": 2.13, "C10–C14": 1.49, "Al1–O15": 1.95, "C14–O15": 1.4, "C14–C16": 1.42, "C16–C18": 1.48, "C18–C19": 1.52, "C18–O23": 1.39}, "bader_charge_e": -1.33, "bader_charges_e": {"Al1": 1.42, "C2": -0.72, "C6": -0.4, "C10": 0.02, "C14": 0.38, "O15": -1.25, "C16": -0.18, "C18": 0.33, "C19": -0.0, "O23": -1.04}, "work_function_eV": {"clean": 4.27, "with_it": 4.0}, "d_band_centre_of_the_bonded_atoms_when_clean_eV": -0.17, "largest_move_of_a_slab_atom_Å": 0.21, "wavenumbers_cm-1": "135i 70 75 94 101 102 115 152 169 172 179 189 208 225 249 256 273 300 319 333 386 392 415 433 441 450 451 484 507 565 609 625 726 788 826 923 968 984 1002 1056 1082 1141 1171 1185 1299 1324 1340 1347 1355 1367 1377 1393 1399 1404 1427 1437 2782 2829 2877 2882 2910 2910 2932 2955 2963 2970 2979 2987 2993", "structure_Å": "Al1 0.00 0.00 1.07; C2 1.46 0.92 2.32; H3 1.74 2.00 2.31; H4 2.30 0.30 2.68; H5 0.68 0.88 3.11; C6 -2.95 1.63 2.20; H7 -2.77 0.72 2.79; H8 -2.32 2.44 2.60; H9 -4.01 1.91 2.35; C10 -2.25 -2.73 2.62; H11 -2.29 -2.68 3.73; H12 -2.81 -3.63 2.32; H13 -2.74 -1.82 2.23; C14 -0.84 -2.83 2.15; O15 -0.08 -1.66 2.10; C16 -0.08 -4.01 1.92; H17 1.00 -3.87 2.07; C18 -0.46 -5.42 1.76; C19 0.53 -6.38 2.41; H20 0.40 -7.41 2.02; H21 1.58 -6.05 2.26; H22 0.38 -6.41 3.50; O23 -1.78 -5.80 2.02; Mo(s) 0.02 0.02 -1.59; Mo(s) -2.18 -1.24 -0.71; Mo(s) 2.25 -1.25 -0.73; Mo(s) 0.00 2.55 -0.69; Mo(s) 0.04 -2.53 0.11; Mo(s) -2.28 1.33 0.13; Mo(s) 2.23 1.28 0.12; Mo(s) -0.01 -5.14 -0.63; Mo(s) -2.21 -6.34 0.20"}}, "notes": ["Whatever has over nine atoms other than H is in a wider cell than the rest. Each energy is taken against its own cell's clean slab.", "No barrier was sought between the gas and its adsorbed state."], "run_times": ["a search for a fragment's poses with the learned potential PET-MAD (131 atoms): 1,748 s on 16 vCPUs (AMD EPYC).", "a search for a step's saddles with the learned potential PET-MAD, 2 runs (131 atoms): 2,584 to 2,914 s each on 16 vCPUs (AMD EPYC).", "rev-vdW-DF2 search for a saddle and its ends in our DFT code, with the learned potential PET-MAD choosing the steps, 3 runs (131 atoms): 1,206 to 3,005 s each on 16 vCPUs (AMD EPYC, Intel Xeon).", "rev-vdW-DF2 relaxation of a slab in our DFT code (108 atoms): 110 s on 16 vCPUs (AMD EPYC).", "rev-vdW-DF2 single point on a slab in our DFT code, with a search for lower electronic states, 3 runs (108 to 131 atoms): 54 to 852 s each on 16 vCPUs (AMD EPYC, Intel Xeon).", "r²SCAN+rVV10 single point on a slab in our DFT code, with a search for lower electronic states, 2 runs (108 to 131 atoms): 317 to 330 s each on 16 vCPUs (AMD EPYC, Intel Xeon).", "optB88-vdW single point on a slab in our DFT code, with a search for lower electronic states, 2 runs (108 to 131 atoms): 64 to 116 s each on 16 vCPUs (AMD EPYC, Intel Xeon).", "RPBE single point on a slab in our DFT code, with a search for lower electronic states, 2 runs (108 to 131 atoms): 70 to 112 s each on 16 vCPUs (AMD EPYC).", "searches for saddles and their ends with a learned potential, and not DFT (131 atoms): 43 s on one shared H100.", "rev-vdW-DF2 force constants of an adsorbate by finite differences in our DFT code, 4 runs (131 atoms): 1,333 to 4,457 s each on 16 vCPUs (AMD EPYC, Intel Xeon)."]}